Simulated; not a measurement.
{"formula": "Ba3Gd2P4S16", "space_group": "Pbcn", "property": "relaxed structure and ground state", "method": {"name": "BEEF-vdW", "program": "VASP 6.6.1", "in_general": "The crystal is relaxed with density functional theory in VASP, a plane-wave PAW code, using BEEF-vdW, a nonlocal van der Waals functional that was trained on molecules, solids and surfaces, with spin. DFT starts from a learned potential's guess (PET-MAD or PET-OMat) where that lies near the starting structure, and from the starting structure too where the guess goes far. A few collinear magnetic orders are tried wherever a moment survives, and the relaxation keeps the starting symmetry unless such an order lowers it. All this is at 0 K, for perfectly ordered crystals, without zero-point energy, spin–orbit coupling or a Hubbard U. VASP gives the energies, forces and stresses, and our own optimiser moves the atoms and the cell, with the stress corrected for the finite cutoff."}, "structure": {"cell": {"a": 19.554, "b": 10.486, "c": 12.926}, "sites": [["Ba", "4c", 0, 0.115, 0.25], ["Ba", "8d", 0.227, 0.2095, 0.6041], ["Gd", "8d", 0.0735, 0.3721, 0.888], ["P", "8d", 0.1031, 0.4959, 0.1407], ["P", "8d", 0.1308, 0.0635, 0.952], ["S", "8d", 0.0182, 0.3886, 0.101], ["S", "8d", 0.0326, 0.1191, 0.916], ["S", "8d", 0.0696, 0.3211, 0.6693], ["S", "8d", 0.1471, 0.0697, 0.1105], ["S", "8d", 0.1488, 0.1127, 0.3946], ["S", "8d", 0.1523, 0.4343, 0.2677], ["S", "8d", 0.1673, 0.4939, 0.5164], ["S", "8d", 0.191, 0.2071, 0.887]], "relaxed_in": "BEEF-vdW", "starting_structure": "a measured one from the Crystallography Open Database", "before_relaxation": {"space_group": "Pbcn", "cell": {"a": 19.127, "b": 10.28, "c": 12.648}, "sites": [["Ba", "4c", 0, 0.1196, 0.25], ["Ba", "8d", 0.2279, 0.2108, 0.6111], ["Gd", "8d", 0.0737, 0.3714, 0.8871], ["P", "8d", 0.1032, 0.4957, 0.1396], ["P", "8d", 0.131, 0.0597, 0.9517], ["S", "8d", 0.0167, 0.3871, 0.1005], ["S", "8d", 0.032, 0.1165, 0.9139], ["S", "8d", 0.0699, 0.3188, 0.6674], ["S", "8d", 0.1464, 0.0685, 0.1126], ["S", "8d", 0.1505, 0.1185, 0.3946], ["S", "8d", 0.1529, 0.4325, 0.2688], ["S", "8d", 0.1688, 0.4931, 0.5148], ["S", "8d", 0.193, 0.205, 0.8859]]}}, "values": {"volume_Å3_per_atom": 26.51, "density_g_per_cm3": 3.42, "formation_energy_eV_per_atom": -1.241, "band_gap_eV": 1.25, "least_direct_gap_eV": 1.25, "magnetic_order": "antiferromagnetic", "net_spin_moment_μB_per_formula_unit": 0.0, "largest_atomic_spin_moment_μB": 6.9}, "measured": ["The calculation began from the structure of COD 4000672 (Klawitter et al., Chemistry of Materials, 2005, doi:10.1021/cm051860n)."], "notes_on_the_results": {"notes": ["Relaxed Ba₃Gd₂P₄S₁₆: space group Pbcn, 100 atoms in the primitive cell, 26.51 Å³ per atom, 3.42 g/cm³", "Neighbours: Ba1 has 8 S at 3.32 to 3.47 Å [distorted BaS₈ cube]. Ba2 has 9 S at 3.27 to 3.72 Å. Gd has 8 S at 2.79 to 3.09 Å. P1 and P2 have 4 S at 2.01 to 2.09 Å. S1 and S3 have 1 P at 2.06 to 2.07 Å, 2 Gd at 2.88 to 3.09 Å and 1 Ba at 3.40 to 3.47 Å. S2 and S6 have 1 P at 2.01 to 2.06 Å, 1 Gd at 2.79 to 2.98 Å and 1 Ba at 3.32 to 3.51 Å. S4 has 1 P at 2.07 Å and 3 Ba (1 at 3.32, 1 at 3.38 and 1 at 3.43 Å). S5 has 1 P at 2.02 Å and 2 Ba at 3.27 and 3.46 Å. S7 and S8 have 1 P at 2.04 to 2.09 Å, 1 Gd at 2.85 to 2.88 Å and 2 Ba at 3.27 to 3.72 Å. The shortest Ba–P distance is 3.95 Å.", "Formation energy: −1.241 eV per atom, from bcc Ba (space group Im-3m), hcp Gd (space group P6_3/mmc, antiferromagnetic in BEEF-vdW, unlike the real metal), black P (space group Cmce; measured enthalpies usually start from red P or else from white P, which lies higher) and orthorhombic S₈ (space group Fddd).", "Magnetism: undecided, since the lowest states are too close to rank with confidence. One has a net moment of 14.0 μB per formula unit, and the results here are for another, which is antiferromagnetic, with no net moment. Spins are parallel out to 4.58 Å, and opposed in all of the Gd–Gd pairs at 4.88 Å and in all at 7.00 Å. The spins form (010) layers 2.7 Å apart, two up and two down. The moments within atomic spheres, whose radii are about 0.4 of each atom's shortest bond and so grow with it, are Gd ±6.90 μB. A doubled cell would be over our limit of 80 atoms, so spins that are one cell apart were parallel in every start.", "This is the lowest state found from five collinear starts. On the structure relaxed from parallel spins, rougher runs with fewer k-points give the states these energies in meV per Gd, by the share of Gd–Gd pairs that are opposed: this order (none at 4.58 Å, all at 4.88 Å and all at 8.67 Å), −0.4; none at 4.58 Å, all at 4.88 Å and none at 8.67 Å, −0.4; all at 4.58 Å, all at 4.88 Å and all at 8.67 Å, −0.2; all at 4.58 Å, all at 4.88 Å and none at 8.67 Å, −0.2; parallel, 0. With the full k-points, and relaxed only where that promised a gain, this state lies 0.5 meV per Gd below parallel spins. Relaxing this order promised next to no gain, so its structure is the one to which the parallel start relaxed.", "Band gap (BEEF-vdW): 1.25 eV, direct, at Γ. The conduction bands are as low at the zone-boundary point k = (0, 0.5, 0), to within 0.01 eV. Here k is in the reciprocal axes of the conventional cell."]}, "run_times": {"this_calculation": ["The learned potential PET-OMat, first guess at the structure, which DFT may not use (100 atoms): 11 s on 4 vCPUs (AMD EPYC).", "VASP, BEEF-vdW single point, 8 runs (100 atoms, spin-polarised): from 32 min (4 k-points, light settings) to 2.6 h (12 k-points) on 32 vCPUs (AMD EPYC), summing to 9.6 h.", "The learned potential PET-OMat, finite-difference Hessian to precondition DFT's relaxation (100 atoms): 26 s on 4 vCPUs (AMD EPYC).", "VASP, BEEF-vdW relaxation (100 atoms, 4 k-points, spin-polarised, 3 steps): 3.3 h on 32 vCPUs (AMD EPYC).", "VASP, BEEF-vdW single point with band energies (100 atoms, 12 k-points, bands at 29 k-points, spin-polarised): 9.7 h on 32 vCPUs (AMD EPYC).", "Together these used 724 vCPU-hours."]}}